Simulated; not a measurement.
{"formula": "TeF4", "space_group": "P2_12_12_1", "property": "surface energy and band edges", "of": {"face": "(1 0 3)", "termination": "half a plane of F, with F (out of TeF3) at 0.61 Å, half a plane of Te2F2 at 1.39 Å, TeF2 (out of TeF3) at 2.18 Å, 2 F at 2.39 Å, 2 F at 2.53 Å, half a plane of F at 2.90 Å and 2 F at 3.01 Å beneath it as cut"}, "method": {"name": "r²SCAN+rVV10 on a slab, with HSE06 for the band edges that are marked so", "program": "dft", "known_error": "In our tests on ten faces, ionisation energies were on average 0.4 eV off in HSE06 and 0.8 in r²SCAN, and up to 1.1 and 1.7 too low (MgO), and seven faces' affinities 0.3 and 0.4 eV off on average, and up to 0.9 and 1.2; the surface energy is untested."}, "notes": ["Layers, chains or molecules can stay where the learned potential left them, with forces under the limit, so the outer atoms' moves are unsure.", "The cut isn't flat, but goes round some atoms.", "The cut breaks no bond between nearest neighbours.", "The slab is bare and stoichiometric. A learned potential (PET-OMat) chose its cut and starting positions, from which r²SCAN+rVV10 relaxed it, with its middle held. A reconstruction may have been missed.", "The remaining notes are on the crystal's structure and ground state.", "The gap of a halide in r²SCAN+rVV10 is typically 25 to 35% too narrow, by our tests.", "With spin–orbit coupling a gap in r²SCAN+rVV10 is usually too narrow, so it needn't be nearer the real one than the gap without."], "caution": "The crystal's structure or ground state is in some doubt; see the notes after the results.", "structure": {"cell": {"a": 4.894, "b": 6.444, "c": 8.974}, "sites": [["Te", "4a", 0.1484, -0.0064, 0.3707], ["F", "4a", 0.1214, 0.678, 0.252], ["F", "4a", 0.0099, 0.1161, 0.9391], ["F", "4a", 0.1641, 0.974, 0.6913], ["F", "4a", 0.2113, 0.745, 0.926]], "relaxed_in": "r²SCAN+rVV10", "starting_structure": "a measured one from the Crystallography Open Database", "slab": {"atoms": 120, "thickness_A": 15.3, "surface_cell": {"a": 6.44, "b": 17.21, "gamma": 90.0}}}, "values": {"surface_energy_J_per_m2": 0.26, "ionisation_energy_eV": 8.54, "electron_affinity_eV": 3.57, "ionisation_energy_hse06_eV": 9.16, "electron_affinity_hse06_eV": 3.28, "gap_at_face_eV": 4.96, "tensile_surface_stress_averaged_over_directions_N_per_m": 0.1, "outer_atoms_move_out_from_slab_middle_A": {"F": 0.0}}, "ground_state": {"method": "r²SCAN+rVV10", "program": "dft", "energy_above_hull_meV_per_atom": 0, "magnetic_order": "none"}, "notes_on_the_results": {"notes": ["The values leave out spin–orbit coupling, which takes the crystal's gap from 4.96 to 4.80 eV, and can move both band edges.", "The remaining notes are on the crystal's structure and ground state.", "Its volume ends 12% smaller and its cell's a ends 9% shorter than in the measured structure from which it began. The calculation leaves out thermal and zero-point expansion."]}, "run_times": {"this_property": ["The learned potential PET-OMat, first guess at the structure, which DFT may not use (20 atoms): 20 s on 4 vCPUs (AMD EPYC).", "The learned potential PET-OMat, screening and relaxations of candidate slabs, 3 runs (at most 128 atoms): from 3.0 min (1 face) to 8.7 min (14 faces) on 16 vCPUs, summing to 15 min.", "r²SCAN+rVV10 single point, 16 runs (cell with vacuum): from 16 s (60 atoms, 4 k-points) to 93 s (120 atoms, 8 k-points) on 16 vCPUs (AMD EPYC), summing to 14 min.", "r²SCAN+rVV10 single point, 3 runs (20 atoms): from 23 s (64 k-points) to 33 s (80 k-points) on 4 vCPUs (AMD EPYC), summing to 84 s.", "r²SCAN+rVV10 relaxation in a fixed cell, 10 runs (cell with vacuum): from 73 s (60 atoms, 6 k-points, 13 steps) to 4.1 min (120 atoms, 6 k-points, 9 steps) on 16 vCPUs (AMD EPYC), summing to 20 min.", "r²SCAN+rVV10 single point with band energies, 5 runs (cell with vacuum): from 2.0 min (100 atoms, 12 k-points, bands at 16 k-points) to 3.7 min (120 atoms, 8 k-points, bands at 14 k-points) on 16 vCPUs (AMD EPYC), summing to 15 min.", "r²SCAN+rVV10 single point with band energies, 2 runs (20 atoms, bands at 1 k-point): 13 s (24 k-points) and 15 s (32 k-points) on 4 vCPUs (AMD EPYC).", "HSE06 single point with band energies (20 atoms, 24 k-points, bands at 3 k-points): 35 s on 16 vCPUs (AMD EPYC).", "HSE06 single point, 3 runs (cell with vacuum): from 13 min to 22 min (both of those: 60 atoms, 4 k-points) on 16 vCPUs (AMD EPYC), summing to 55 min.", "HSE06 single point, 2 runs (80 atoms, 2 k-points, cell with vacuum): 12 to 41 min each on 32 vCPUs (AMD EPYC).", "Together these used 61 vCPU-hours.", "These runs were for 5 cuts of its faces together."]}}